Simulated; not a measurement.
{"formula": "RbNa3Zn2Sn2", "space_group": "Pm", "property": "spin–orbit splittings at the band edges", "method": {"name": "r²SCAN with spin–orbit coupling", "program": "dft", "known_error": "In our tests on 11 semiconductors with no atom heavier than tellurium, r²SCAN's split-off energies were typically 5% under the measured ones (in Carrier and Wei, arXiv:cond-mat/0403409), while its gaps are usually too narrow, and its spin splittings have had only one test against measurement (Sakano et al., arXiv:1205.3005)."}, "notes": ["The bands, and so the gap, were made self-consistent with spin–orbit coupling, with no atom moved.", "Coordinates of k are in the reciprocal axes of the conventional cell."], "caution": "The crystal's structure or ground state is in some doubt; see the notes after the results.", "values": {"r²SCAN_gap_without_the_coupling_eV": 0.09, "r²SCAN_gap_with_the_coupling_eV": 0.08, "valence_top_at": "near k = (0.5, 0.07, −0.5)", "conduction_bottom_at": "near k = (0.08, 0, 0.08)", "valence_spin_splitting_meV": 14, "conduction_spin_splitting_meV": 13}, "structure": {"cell": {"a": 6.106, "b": 5.745, "c": 7.044, "beta": 104.14}, "sites": [["Rb", "1a", 0, 0, 0], ["Na", "1a", 0.3743, 0, 0.6638], ["Na", "1b", 0.109, 0.5, 0.3702], ["Na", "1b", 0.7527, 0.5, 0.6799], ["Zn", "2c", 0.5709, 0.2541, 0.1889], ["Sn", "1a", 0.8118, 0, 0.4675], ["Sn", "1b", 0.3352, 0.5, 0.9047]], "relaxed_in": "r²SCAN", "starting_structure": "a calculated one from the Open Quantum Materials Database"}, "ground_state": {"method": "r²SCAN", "program": "dft", "energy_above_hull_meV_per_atom": 60, "magnetic_order": "none"}, "notes_on_the_results": {"notes": ["Without the coupling, neither edge is a threefold level that lies clear of the other bands, so no split-off energy is given.", "Spins at the valence edge: the band's two branches lie 14 meV apart. The edge lies 0.080 Å⁻¹ from the zone-boundary point k = (0.5, 0, −0.5), where time reversal makes them meet, and 18 meV higher than the band there. That is more than the splitting, so the edge has been moved by something else, and no linear coefficient describes it. Close to that point the band's branches part by 2αk, with α of 0.16 eV Å along [0 1 0] and next to nothing across it, which doesn't count as the edge's.", "Spins at the conduction edge: the band's two branches lie 13 meV apart. The edge lies 0.130 Å⁻¹ from Γ, where time reversal makes them meet, and 36 meV lower than the band there. That is more than the splitting, so the edge has been moved by something else, and no linear coefficient describes it. Close to Γ the band's branches part by 2αk, with α of 0.65 eV Å along [0 1 0], 0.13 roughly along [1 0 3], and next to nothing at right angles to both, which doesn't count as the edge's.", "The remaining notes are on the crystal's structure and ground state.", "In r²SCAN, a gap as narrow as this crystal's is often half the real one, or less."]}, "run_times": {"this_property": ["r²SCAN+SOC single point with band energies (8 atoms, 60 k-points, with a search for the band edges over many further k-points): 27 s on 16 vCPUs (Intel Xeon)."]}}